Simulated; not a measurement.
{"formula": "Ti5Te4", "space_group": "I4/m", "property": "magnetic moments under pressure", "method": {"name": "r²SCAN, from cells of slightly less and more volume with the shape and atoms relaxed, at 0 K", "program": "dft", "known_error": "In our tests of r²SCAN on three strongly magnetic metals, the net moment's fall with pressure was within 12% of the measured one in two of them, but three times too small in YFe₂, and in 29 crystals whose d ln m/d ln V was 1 or more, another meta-GGA found no magnetic order in half, and typically differed by a factor of two in the rest."}, "notes": ["The values leave out spin–orbit coupling."], "caution": "The crystal's structure or ground state is in some doubt; see the notes after the results.", "structure": {"cell": {"a": 10.304, "c": 3.928}, "sites": [["Ti", "2a", 0, 0, 0], ["Ti", "8h", 0.3184, 0.3927, 0], ["Te", "8h", 0.0684, 0.2723, 0]], "relaxed_in": "r²SCAN", "starting_structure": "a measured one from the Crystallography Open Database"}, "values": {"log_moment_slope_with_log_volume": 2.28, "hydrostatic_bulk_modulus_GPa": 38.6}, "ground_state": {"method": "r²SCAN", "program": "dft", "energy_above_hull_meV_per_atom": 0, "magnetic_order": "antiferromagnetic"}, "notes_on_the_results": {"notes": ["With 2% less and more volume (steps of 0.02 in ln V), and the shape and atoms relaxed, in the same magnetic order, the pressure changes by +0.79 and −0.76 GPa, which is a bulk modulus of 38.6 GPa. Each 1% of volume changes a by 0.23%, as a mean over directions in its plane, and c by 0.54%.", "The integral of the spin density's size, which is 0.69 μB per atom, changes by −5.04% when squeezed and by +4.10% when stretched, so d ln m/d ln V is 2.28.", "The remaining notes are on the crystal's structure and ground state.", "Its volume ends 7% larger than in the measured structure from which it began, which is beyond the usual error.", "Only some starts reach its moments, and DFT often gives such a metal moments that the real one lacks, so this one's may not be real.", "In its magnetic order, a distortion strains the crystal by up to 1.6% and shifts atoms by up to 0.07 Å, which is averaged out in the structure that is given."]}, "run_times": {"this_property": ["r²SCAN relaxation in a fixed cell, 11 runs (18 atoms, 245 k-points, spin-polarised): from 2.8 min (3 steps) to 8.5 min (6 steps) on 16 vCPUs (AMD EPYC), summing to 59 min."]}}